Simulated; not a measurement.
{"formula": "InGa3N4", "space_group": "P3m1", "property": "band gap", "method": {"name": "HSE06, without phonons or spin–orbit coupling, but for the values that name the coupling", "program": "dft", "known_error": "In our tests on 150 semiconductors to which it gave 1 to 4 eV, HSE06 missed the measured gap by 0.3 eV on average, and was up to about 1 eV too narrow in ionic ones."}, "values": {"band_gap_eV": 1.86, "gap_type": "direct", "valence_top_at": "Γ", "conduction_bottom_at": "Γ", "least_direct_gap_eV": 1.86, "band_gap_with_spin_orbit_eV": 1.86}, "measured": ["Measured on InGa3N4 (alloy, P63mc): band gap 2.55 eV (film, 105 nm, 295 K, optical transmission).", "Measured on In0.25Ga0.75N (alloy, wurtzite, P63mc): band gap 2.71 eV (film, spectroscopic ellipsometry)."], "structure": {"cell": {"a": 3.267, "c": 10.718}, "sites": [["In", "1a", 0, 0, 0], ["Ga", "1a", 0, 0, 0.4997], ["Ga", "1b", "1/3", "2/3", 0.2605], ["Ga", "1b", "1/3", "2/3", 0.7387], ["N", "1a", 0, 0, 0.2031], ["N", "1a", 0, 0, 0.6814], ["N", "1b", "1/3", "2/3", 0.4422], ["N", "1b", "1/3", "2/3", 0.9181]], "relaxed_in": "r²SCAN", "starting_structure": "a calculated one from the Alexandria database"}, "ground_state": {"method": "r²SCAN", "program": "dft", "energy_above_hull_meV_per_atom": 64, "band_gap_eV": 1.07, "magnetic_order": "none"}, "notes_on_the_results": {"notes": ["Spin–orbit coupling doesn't change the gap in r²SCAN on this structure, and so is taken not to change HSE06's."]}, "run_times": {"this_property": ["HSE06 single point with band energies (8 atoms, 192 k-points, bands at 1 k-point): 14 s on 16 vCPUs (AMD EPYC).", "r²SCAN+SOC single point with band energies (8 atoms, 144 k-points, with a search for the band edges over many further k-points): 12 s on 16 vCPUs (AMD EPYC).", "Together these used 6.9 vCPU-minutes.", "Of these, the runs added for a study of the band edges with spin–orbit coupling (methods run: r²SCAN+SOC) used 3.2 vCPU-minutes.", "A calculation may also rest on runs that weren't added for it."]}}